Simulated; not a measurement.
{"material": "amorphous SiO₂/largely crystalline HfO₂ with an oxide layer of 50% Ac and 50% Ge", "family": "dipole layers between amorphous silica and largely crystalline hafnia", "design": {"dopant": "Ge", "codopant": "Ac", "share": 50}, "added_cations_1e14_per_cm2": {"Ac": 3.63, "Ge": 3.63}, "method": "Learned potentials made this structure. NEP89 quenched the two films, and PET-MAD relaxed them, and then, with every mass set to 25 u, melted the middle of the stack at 5000 K, held it at 3200 K for 4.5 ps, cooled it to 1400 K in 9 ps and then to 100 K, and relaxed it. r²SCAN at 500 eV (PAW, Γ point, dipole correction) then relaxed it for up to 12 steps, towards 0.12 eV/Å. Atoms tagged 0 stayed where the potentials put them, and those tagged 2 moved as one body. The undoped stacks' and crystalline oxides' values were calculated beforehand in the DFT code, with the same PAW files. A threshold shift is the vacuum step of a blank, which is the same stack with a layer of HfO₂, less this stack's.", "check_against_measurements": "This method missed its check: for six elements, differences between mean shifts were 0.32 V off, where 0.25 was allowed and predicting no change gives 0.44. That supports a large change's direction, and not its size. The other quantities are unchecked. No measured shift was compared for Ac. No measured shift was compared for Ge.", "limits": "There is no silicon channel, gate metal or fixed charge, and the layer was put at the interface by hand. The potentials have no explicit long-range electrostatics. PET-MAD's energies favour large dipoles more than r²SCAN's do, so it probably exaggerates differences between layers. The slab's free faces can set its gap. The melt's height is fixed by an assumed volume for each oxide, which the added thickness mostly repeats.", "note": "This is one small glass. Its step scatters from glass to glass by 0.6 to 1.2 V, depending on the layer, so only the mean of many is a prediction. A state's shares are as the DFT code divides it among the atoms, and another division would give other shares.", "zero_of_the_shifts": "The blank only adds HfO₂ to HfO₂, which should shift nothing, yet its vacuum step lies 0.26 ± 0.05 V from that of the stack with no layer, for an unknown cause. So the zero of these shifts is unsure by about that much, and those from the blank were mostly more negative than the measured ones.", "threshold_shift_of_all_cells_V": {"mean": -0.442, "standard_error": 0.082, "cells": 124, "mean_from_the_stack_with_no_layer": -0.177}, "r2SCAN": {"vacuum_step_hafnia_less_silica_eV": -1.528, "slab_gap_eV": 3.53, "highest_filled_state_shares": {"O": 0.96, "Si": 0.0, "Hf": 0.04, "Ge": 0.0, "Ac": 0.0}, "lowest_empty_state_shares": {"O": 0.48, "Si": 0.0, "Hf": 0.46, "Ge": 0.05, "Ac": 0.0}, "threshold_shift_V": 0.067, "largest_force_left_eV_per_angstrom": 0.06, "dopants": {"Ac": {"effective_coordination_number": 6.22, "oxygen_bond_angstrom": 2.577, "share_of_its_oxygens_on_Si": 0.5, "share_of_its_oxygens_on_Hf": 0.5}, "Ge": {"effective_coordination_number": 4.15, "oxygen_bond_angstrom": 1.772, "share_of_its_oxygens_on_Si": 0.44, "share_of_its_oxygens_on_Hf": 0.38}}, "Si_O_Si_bridges": 40, "oxygens_on_one_Si": 16, "O_O_bonds": 0}, "structure_from_the_learned_potentials": {"cell_angstrom": [10.5, 10.5, 30.0], "elements": "O Si O O O O O O O O O O O Si Si Si O O Si Si O O O O Si Si O Si Si O Si O Si O O O O Si O Si Si O O O Si O O O O O Si O O O O O O O Si O Si O Si O O Si Si Si Si O O O Hf O O Hf Hf O O O O O O O O O O O O Hf O O O Hf O Hf O O O O O O Hf O Hf O O Hf Hf Hf O O Hf O O O Hf Hf O O O O Hf O Hf Hf O Hf O Hf O Hf O O Hf Hf O O O Hf O O O Hf Ge O Ac O Ge O O O Ge Ac O Ge O O O O O O O Ac O Ac", "tags": "0110011100010000110011011111000110010011100000101001011000011110001100111112112222211121222111121121222111221121222211221121212211222112221112121111111111111111111111", "positions_angstrom": [[9.02, 7.674, 6.378], [8.146, 8.07, 12.797], [3.01, 7.797, 10.88], [6.569, 7.898, 8.987], [5.704, 0.952, 8.029], [6.322, 4.859, 15.304], [3.696, 6.714, 13.045], [2.709, 1.802, 9.901], [7.184, 9.766, 6.44], [5.627, 4.313, 5.812], [6.888, 3.154, 7.696], [10.316, 5.233, 12.792], [9.786, 10.264, 6.337], [10.114, 6.482, 6.716], [3.222, 9.884, 6.658], [6.782, 3.162, 6.068], [9.504, 8.025, 13.61], [3.601, 7.663, 18.142], [4.653, 4.762, 7.077], [9.652, 3.538, 6.352], [5.623, 6.003, 10.681], [1.54, 8.724, 12.764], [3.261, 10.345, 8.21], [6.059, 2.713, 10.034], [3.108, 8.087, 12.475], [1.748, 7.08, 10.162], [1.758, 10.139, 10.616], [0.671, 9.273, 11.439], [9.175, 4.836, 8.974], [6.327, 1.685, 5.577], [5.993, 0.391, 6.505], [7.488, 10.21, 10.37], [2.605, 2.59, 11.307], [0.166, 2.249, 6.211], [3.303, 5.57, 6.653], [0.412, 7.981, 10.487], [5.41, 5.811, 8.043], [2.508, 6.942, 7.07], [2.801, 1.6, 12.626], [6.325, 2.288, 11.552], [7.77, 8.746, 9.716], [2.224, 7.022, 8.662], [3.272, 8.268, 6.577], [9.987, 6.098, 8.308], [8.67, 9.215, 6.868], [1.891, 0.118, 6.036], [8.169, 7.882, 11.12], [4.352, 3.371, 7.914], [7.809, 1.637, 12.001], [10.084, 5.055, 5.905], [0.534, 0.724, 6.74], [9.716, 4.35, 10.396], [1.067, 7.062, 6.358], [8.197, 0.386, 15.965], [3.623, 3.827, 11.3], [8.748, 9.251, 8.49], [8.274, 3.358, 5.496], [9.363, 3.619, 7.935], [5.638, 2.512, 8.502], [5.307, 1.05, 11.797], [8.236, 0.082, 11.75], [6.17, 3.558, 12.534], [0.411, 4.604, 11.422], [4.597, 10.316, 5.937], [0.81, 0.624, 8.369], [6.348, 6.304, 9.243], [4.665, 4.701, 15.52], [2.976, 6.826, 16.84], [2.168, 0.381, 9.259], [7.698, 5.417, 9.238], [9.87, 10.236, 11.737], [1.485, 5.618, 10.785], [7.442, 7.831, 18.456], [8.878, 9.458, 18.558], [7.383, 8.872, 20.787], [2.07, 0.811, 24.071], [0.182, 8.238, 18.884], [4.027, 8.589, 20.712], [3.819, 7.21, 24.503], [3.819, 10.017, 24.444], [7.318, 10.019, 24.451], [7.321, 1.96, 24.502], [3.82, 4.768, 24.449], [4.271, 6.114, 16.174], [2.418, 3.018, 19.048], [8.896, 5.61, 15.401], [9.06, 4.814, 22.495], [10.488, 8.929, 20.738], [9.068, 7.535, 22.688], [9.069, 0.813, 24.074], [5.568, 10.062, 22.49], [4.054, 4.319, 14.088], [2.539, 7.988, 15.828], [5.637, 10.075, 20.298], [7.076, 7.448, 16.491], [2.07, 6.062, 24.076], [10.421, 4.43, 18.631], [7.085, 6.981, 13.534], [9.058, 10.063, 22.489], [7.302, 0.87, 19.989], [7.317, 4.77, 24.457], [5.568, 4.814, 22.494], [5.571, 0.812, 24.075], [4.456, 1.01, 19.754], [5.834, 5.039, 20.385], [7.456, 3.811, 20.748], [3.819, 1.958, 24.501], [0.32, 3.398, 22.976], [7.603, 0.718, 17.801], [1.63, 4.64, 19.88], [2.067, 4.81, 22.493], [1.24, 9.772, 18.198], [3.821, 8.648, 22.972], [2.07, 2.283, 22.684], [5.57, 7.535, 22.69], [2.067, 10.058, 22.488], [4.732, 5.115, 12.226], [9.074, 3.186, 19.681], [0.317, 10.017, 24.441], [0.32, 7.21, 24.501], [3.695, 5.602, 20.3], [0.133, 7.632, 16.819], [0.32, 8.647, 22.971], [5.844, 1.384, 17.148], [7.32, 3.403, 22.978], [8.955, 10.268, 20.51], [7.321, 7.211, 24.504], [3.82, 3.399, 22.975], [8.254, 2.613, 17.988], [4.405, 2.355, 18.278], [0.321, 1.958, 24.5], [9.068, 6.064, 24.079], [5.572, 2.285, 22.689], [6.306, 6.649, 19.48], [10.415, 5.692, 17.035], [5.571, 6.063, 24.079], [9.07, 2.287, 22.687], [0.318, 4.768, 24.446], [4.109, 9.292, 12.913], [1.242, 1.256, 18.329], [3.029, 1.172, 17.278], [2.07, 7.532, 22.686], [10.049, 1.347, 19.684], [7.319, 8.652, 22.975], [7.287, 6.357, 15.179], [9.169, 6.757, 18.598], [7.06, 2.144, 14.859], [0.311, 3.615, 20.886], [4.166, 0.528, 13.004], [1.527, 6.876, 19.785], [7.608, 9.652, 12.938], [0.456, 1.676, 16.686], [3.29, 7.27, 19.845], [0.289, 9.38, 15.2], [9.151, 2.964, 14.186], [9.851, 4.49, 14.287], [0.661, 4.556, 15.44], [4.209, 3.471, 16.442], [6.159, 9.484, 18.373], [1.944, 5.707, 17.43], [5.35, 3.892, 18.974], [1.132, 3.18, 11.698], [2.268, 0.108, 14.902], [2.202, 2.457, 15.167], [4.871, 0.943, 14.533], [4.126, 9.806, 16.289]]}, "structure_after_r2SCAN": {"cell_angstrom": [10.5, 10.5, 30.0], "elements": "O Si O O O O O O O O O O O Si Si Si O O Si Si O O O O Si Si O Si Si O Si O Si O O O O Si O Si Si O O O Si O O O O O Si O O O O O O O Si O Si O Si O O Si Si Si Si O O O Hf O O Hf Hf O O O O O O O O O O O O Hf O O O Hf O Hf O O O O O O Hf O Hf O O Hf Hf Hf O O Hf O O O Hf Hf O O O O Hf O Hf Hf O Hf O Hf O Hf O O Hf Hf O O O Hf O O O Hf Ge O Ac O Ge O O O Ge Ac O Ge O O O O O O O Ac O Ac", "tags": "0110011100010000110011011111000110010011100000101001011000011110001100111112112222211121222111121121222111221121222211221121212211222112221112121111111111111111111111", "positions_angstrom": [[9.02, 7.674, 6.378], [8.312, 8.094, 12.774], [3.073, 7.772, 10.848], [6.569, 7.898, 8.987], [5.704, 0.952, 8.029], [6.664, 4.849, 15.267], [3.731, 6.682, 13.016], [2.735, 1.79, 9.89], [7.184, 9.766, 6.44], [5.627, 4.313, 5.812], [6.888, 3.154, 7.696], [10.468, 5.273, 12.76], [9.786, 10.264, 6.337], [10.114, 6.482, 6.716], [3.222, 9.884, 6.658], [6.782, 3.162, 6.068], [9.705, 8.117, 13.531], [4.063, 7.676, 18.092], [4.653, 4.762, 7.077], [9.652, 3.538, 6.352], [5.65, 6.022, 10.682], [1.677, 8.772, 12.75], [3.261, 10.345, 8.21], [6.045, 2.682, 10.034], [3.228, 8.085, 12.431], [1.791, 7.068, 10.171], [1.768, 10.115, 10.596], [0.704, 9.261, 11.464], [9.175, 4.836, 8.974], [6.327, 1.685, 5.577], [5.993, 0.391, 6.505], [7.477, 10.196, 10.367], [2.645, 2.585, 11.295], [0.166, 2.249, 6.211], [3.303, 5.57, 6.653], [0.456, 7.944, 10.547], [5.41, 5.811, 8.043], [2.508, 6.942, 7.07], [2.855, 1.682, 12.647], [6.25, 2.227, 11.562], [7.777, 8.738, 9.716], [2.224, 7.022, 8.662], [3.272, 8.268, 6.577], [9.987, 6.098, 8.308], [8.67, 9.215, 6.868], [1.891, 0.118, 6.036], [8.24, 7.887, 11.099], [4.352, 3.371, 7.914], [7.773, 1.607, 12.004], [10.084, 5.055, 5.905], [0.534, 0.724, 6.74], [9.713, 4.379, 10.403], [1.067, 7.062, 6.358], [8.61, 0.358, 15.882], [3.643, 3.845, 11.28], [8.748, 9.251, 8.49], [8.274, 3.358, 5.496], [9.363, 3.619, 7.935], [5.638, 2.512, 8.502], [5.193, 1.056, 11.825], [8.254, 0.072, 11.73], [6.205, 3.541, 12.507], [0.465, 4.598, 11.368], [4.597, 10.316, 5.937], [0.81, 0.624, 8.369], [6.348, 6.304, 9.243], [5.019, 4.752, 15.504], [3.373, 6.897, 16.789], [2.168, 0.381, 9.259], [7.698, 5.417, 9.238], [9.901, 10.256, 11.692], [1.546, 5.576, 10.701], [7.903, 7.856, 18.42], [9.358, 9.476, 18.488], [7.869, 8.886, 20.698], [2.56, 0.849, 23.981], [0.644, 8.218, 18.83], [4.51, 8.598, 20.643], [4.31, 7.247, 24.413], [4.309, 10.054, 24.353], [7.808, 10.056, 24.361], [7.811, 1.998, 24.412], [4.31, 4.805, 24.358], [4.673, 6.19, 16.119], [2.872, 3.007, 18.933], [9.229, 5.592, 15.382], [9.55, 4.852, 22.405], [10.959, 8.937, 20.67], [9.559, 7.573, 22.597], [9.559, 0.851, 23.983], [6.058, 10.1, 22.4], [4.286, 4.382, 14.132], [2.936, 8.086, 15.819], [6.128, 10.127, 20.222], [7.453, 7.447, 16.477], [2.56, 6.099, 23.986], [10.864, 4.45, 18.533], [7.323, 6.979, 13.548], [9.549, 10.1, 22.399], [7.788, 0.894, 19.941], [7.808, 4.807, 24.367], [6.059, 4.851, 22.404], [6.061, 0.85, 23.985], [4.915, 1.036, 19.714], [6.307, 5.041, 20.292], [7.939, 3.836, 20.672], [4.31, 1.995, 24.411], [0.811, 3.436, 22.885], [8.093, 0.744, 17.697], [2.09, 4.648, 19.724], [2.558, 4.847, 22.403], [1.76, 9.708, 18.195], [4.312, 8.685, 22.882], [2.561, 2.321, 22.594], [6.06, 7.572, 22.6], [2.557, 10.096, 22.398], [4.784, 5.095, 12.197], [9.564, 3.201, 19.613], [0.808, 10.055, 24.351], [0.811, 7.247, 24.411], [4.173, 5.595, 20.19], [0.488, 7.659, 16.732], [0.81, 8.684, 22.881], [6.311, 1.406, 17.089], [7.81, 3.441, 22.888], [9.446, 10.295, 20.421], [7.811, 7.249, 24.414], [4.311, 3.436, 22.885], [8.762, 2.622, 17.928], [4.855, 2.353, 18.202], [0.812, 1.996, 24.41], [9.559, 6.102, 23.988], [6.062, 2.323, 22.599], [6.76, 6.66, 19.408], [10.793, 5.728, 16.942], [6.061, 6.1, 23.989], [9.56, 2.324, 22.597], [0.809, 4.806, 24.356], [4.296, 9.24, 12.779], [1.744, 1.166, 18.267], [3.509, 1.125, 17.193], [2.56, 7.57, 22.596], [10.551, 1.358, 19.618], [7.81, 8.69, 22.885], [7.625, 6.35, 15.161], [9.612, 6.76, 18.56], [7.337, 2.17, 14.724], [0.809, 3.642, 20.792], [4.114, 0.455, 13.165], [2.005, 6.889, 19.739], [7.684, 9.631, 12.934], [0.919, 1.448, 16.604], [3.766, 7.276, 19.782], [0.68, 9.459, 15.155], [9.516, 2.915, 14.128], [10.158, 4.462, 14.251], [1.01, 4.556, 15.362], [4.607, 3.522, 16.444], [6.626, 9.517, 18.305], [2.333, 5.768, 17.352], [5.841, 3.862, 18.912], [1.151, 3.163, 11.612], [2.847, 0.119, 14.596], [2.624, 2.525, 15.15], [5.233, 0.945, 14.469], [4.723, 9.778, 16.229]]}, "run_times": ["melt and quench of 2 cells with the learned potential PET-MAD, 64 runs (166 atoms): 2,563 to 6,130 s each on 4 vCPUs (AMD EPYC, Intel Xeon).", "r²SCAN relaxation, 128 runs (166 atoms): 280 to 3,673 s each on 16 vCPUs (AMD EPYC, Intel Xeon).", "HSE06 single point, 4 runs (166 atoms): 729 to 1,142 s each on 16 vCPUs (AMD EPYC)."]}